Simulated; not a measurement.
{"material": "P3₁21 Se(10-10) on R-3c InF₃(0001)", "family": "junctions of semiconductors and insulators", "design": {"substrate": "InF3", "film": "Se", "fit": 1}, "method": "One abrupt interface between two stoichiometric slabs in vacuum, at 0 K, with the film strained to the substrate. Indices are on the axes of each space group's standard setting. Each crystal was relaxed beforehand in r²SCAN+rVV10 in VASP. The learned potential PET-MAD ranked its faces and endings, and with D3 chose the arrangement, and but for magnetic metals and some other magnets set the film's thinning and inner displacements and each slab's far face, which DFT holds as they are. r²SCAN+rVV10 in our DFT code (PAW, 480 eV, dipole correction) relaxed up to 6 Å on each side of the interface, and the same atoms of each slab alone, for up to three pairs of endings. The values are those of the pair with the highest work of separation less the cost of its two cuts, which is the potential's less what the bare slabs gain in DFT. Band edges are those of the unstrained bulk crystals in HSE06, plus any spin–orbit shift from r²SCAN in VASP, lined up by the atoms' potentials in each slab's middle, and followed to the interface along any field there.", "check_against_measurements": {"summary": "The valence offsets were compared with published measurements on 103 pairs, whatever face was measured, and the conduction offsets on 40, many of them derived from measured gaps. They were 0.91 and 0.93 eV off (root mean square). Half of the valence offsets were within 0.38 eV, but 19 missed by over 1 eV, and the worst by 3.9 eV. Sorted afterwards, those with a face that is said to be made neutral by a partly filled plane, or with a warning of a field, did no better than predicting no change, and those with a gap of over 6 eV were about 1.2 eV off. The work and the dipole are unchecked. About a fifth of the library was added after this comparison: most of its magnets, ordered alloys and semimetals, every crystal of over 24 atoms, and those with Pr, Nd or a noble gas.", "properties": {"valence offset": {"bar": "missed, with a mean error in a change of 0.92 eV, against a bar of 0.35 and 1.76 for predicting no change", "least_change_taken_as_resolved": "0.95 eV"}, "conduction offset": {"bar": "missed, with a mean error in a change of 0.70 eV, against a bar of 0.35 and 1.42 for predicting no change", "least_change_taken_as_resolved": "0.95 eV"}}}, "known_limit": "Our DFT code often warns that a k-mesh, which is shifted off Γ, lacks the crystal's symmetry. For 107 bulk crystals with that warning, the HSE06 gaps were within 0.1 eV of VASP's. Its effect on the slabs is untested.", "warnings": ["Nothing tests how far the two crystals would react in time, or whether this interface could be grown. Other faces, endings or oxygen contents can give very different values."], "caution": "Some of these results are doubtful; see the notes after them.", "substrate": {"formula": "InF3", "space_group": "R-3c", "lattice_lengths_A": [5.083, 5.083, 14.821], "face": "(0001)", "cells_in_the_ending": 2, "outer_planes_before_relaxing": "In, F₆ at 1.2 Å, In₂ at 2.5 Å", "on_the_relaxed_bare_face": "each element's outermost atom lies at a depth of 0.0 Å for F and 0.8 Å for In", "hse06_gap_eV": 6.44, "r2scan_rvv10_gap_without_spin_orbit_coupling_eV": 5.04, "spin_orbit_coupling_included": true, "bare_ionisation_energy_eV": 11.15, "bare_electron_affinity_eV": 4.71}, "film": {"formula": "Se", "space_group": "P3_121", "lattice_lengths_A": [4.312, 4.312, 5.031], "face": "(10-10)", "cells_in_the_ending": 1, "outer_planes_before_relaxing": "Se, Se at 0.9 Å, Se at 1.7 Å", "note": "The lattice lengths are the unstrained crystal's, and the bare levels the strained film's.", "hse06_gap_eV": 1.57, "r2scan_rvv10_gap_without_spin_orbit_coupling_eV": 1.09, "spin_orbit_coupling_included": true, "bare_ionisation_energy_eV": 5.44, "bare_electron_affinity_eV": 3.86}, "fit": "2 cells of Se(10-10) on 2 of InF₃(0001), with [0001] along [11-20], in 44.7 Å² and 100 atoms; the film is strained by +2.1% and +1.0% in the plane and −0.7% along its normal", "values": {"valence_offset_eV": 5.29, "conduction_offset_eV": 0.43, "work_of_separation_J_per_m2": 0.25, "shortest_distance_across_A": 2.91, "interface_dipole_eV": -0.42, "alignment": "staggered (type II), with the lower conduction edge in InF₃ and the higher valence edge in Se"}, "standard_errors": {}, "definitions": {"valence_offset_eV": "The film's valence edge less the substrate's.", "conduction_offset_eV": "The film's conduction edge less the substrate's.", "work_of_separation_J_per_m2": "The energy to part the interface into two relaxed slabs, with the film still strained.", "shortest_distance_across_A": "The shortest distance between an atom of the substrate and one of the film.", "interface_dipole_eV": "How far joining raises the film's levels against the substrate's, from where a common vacuum level puts them."}, "search": ["the learned potential PET-MAD, with D3's dispersion, relaxed 32 placings, and has a work of separation of 0.33 J/m² for this one", "InF₃(0001) is made neutral by a partly filled outer plane, and ends, before relaxing and in 2 cells of its face, in In, F₆ at 1.2 Å, In₂ at 2.5 Å", "Se ends, before relaxing and in one cell of its face, in Se, Se at 0.9 Å, Se at 1.7 Å", "Se is chiral, and the search may have laid it in either hand"], "other_endings": [], "bonding": "shortest distance across 2.91 Å (Se–F, the film's atom first); contacts within 1.17 times their covalent radii and 0.7 Å of both atoms' shortest: none", "structure": {"cell_A": [[-2.541, 4.402, 0.0], [-7.624, -4.402, 0.0], [0.0, 0.0, 53.76]], "symbols": "In F F F F F F In In F F F F F F In In F F F F F F In In F F F F F F In In F F F F F F In In F F F F F F In In F F F F F F In In F F F F F F In Se Se Se Se Se Se Se Se Se Se Se Se Se Se Se Se Se Se Se Se Se Se Se Se Se Se Se Se Se Se Se Se Se Se Se Se", "substrate_atoms": 64, "positions_from_the_learned_potential_A": [[-4.9, -2.67, 7.78], [-5.33, 1.79, 7.01], [-2.08, 1.09, 6.87], [-4.35, -0.77, 7.19], [-6.88, -2.54, 7.03], [-7.57, -0.06, 6.77], [-2.8, 3.58, 6.88], [-2.24, -0.78, 7.72], [-8.66, -1.65, 7.62], [-3.27, -0.03, 9.42], [-6.12, 1.4, 9.39], [-3.45, 3.02, 9.27], [-8.6, -0.09, 9.13], [-0.88, 1.47, 9.28], [-5.87, -1.54, 9.31], [-5.06, -0.01, 10.5], [-0.01, 0.02, 10.54], [-1.67, 0.04, 11.74], [-1.74, 2.93, 11.74], [-4.21, 1.43, 11.74], [-6.76, 0.04, 11.74], [-4.28, -1.47, 11.74], [-6.76, -2.97, 11.74], [-2.54, 1.47, 12.98], [-7.62, 1.47, 12.98], [-3.41, 2.9, 14.21], [-3.35, 0.0, 14.21], [-8.49, -2.9, 14.21], [-5.95, -1.5, 14.21], [-8.43, 0.0, 14.21], [-5.95, 1.5, 14.21], [-5.08, 2.93, 15.45], [-7.62, -1.47, 15.45], [-9.3, -1.43, 16.68], [-6.82, -2.93, 16.68], [-1.67, -0.04, 16.68], [-4.21, -1.43, 16.68], [-4.28, 1.47, 16.68], [-6.76, -0.04, 16.68], [-10.17, 0.0, 17.92], [-5.08, 0.0, 17.92], [-0.87, 1.43, 19.15], [-3.35, 2.93, 19.15], [-8.49, 0.04, 19.15], [-5.95, 1.43, 19.15], [-5.89, -1.47, 19.15], [-3.41, 0.04, 19.15], [-2.54, 1.46, 20.33], [-7.63, 1.46, 20.38], [-6.81, -2.89, 21.58], [-6.55, 0.07, 21.5], [-9.24, -1.56, 21.59], [-4.17, 1.63, 21.67], [-1.68, 0.15, 21.79], [-4.31, -1.51, 21.73], [-8.13, -2.46, 23.15], [-4.33, 3.0, 23.24], [-7.64, -0.55, 23.76], [-0.73, 0.18, 24.21], [-6.05, -2.37, 23.99], [-3.51, -0.53, 24.0], [-5.39, 1.36, 24.03], [-2.54, 2.13, 23.9], [-5.5, -0.53, 23.19], [-3.42, -0.75, 46.99], [-3.88, 2.86, 46.22], [-4.29, 0.7, 45.31], [-1.51, 0.31, 43.18], [-5.77, 1.75, 42.35], [-2.36, 1.77, 41.5], [-3.41, -0.78, 39.49], [-3.87, 2.85, 38.64], [-4.27, 0.67, 37.79], [-1.51, 0.32, 35.78], [-5.77, 1.75, 34.93], [-2.36, 1.77, 34.08], [-3.41, -0.78, 32.07], [-3.83, 2.89, 31.26], [-4.22, 0.71, 30.4], [-1.37, 0.37, 28.37], [-5.59, 1.89, 27.38], [-2.1, 1.89, 26.71], [-7.23, -2.95, 46.99], [-7.69, 0.66, 46.22], [-8.1, -1.5, 45.31], [-5.32, -1.89, 43.18], [-9.58, -0.45, 42.35], [-6.17, -0.43, 41.5], [-7.22, -2.98, 39.49], [-7.68, 0.65, 38.64], [-8.08, -1.53, 37.79], [-5.32, -1.88, 35.78], [-9.58, -0.45, 34.93], [-6.17, -0.43, 34.08], [-7.22, -2.98, 32.07], [-7.66, 0.69, 31.24], [-8.04, -1.5, 30.39], [-5.15, -1.77, 28.27], [-9.41, -0.33, 27.5], [-6.04, -0.3, 26.64]], "relaxed_positions_A": [[-4.9, -2.67, 7.78], [-5.33, 1.79, 7.01], [-2.08, 1.09, 6.87], [-4.35, -0.77, 7.19], [-6.88, -2.54, 7.03], [-7.57, -0.06, 6.77], [-2.8, 3.58, 6.88], [-2.24, -0.78, 7.72], [-8.66, -1.65, 7.62], [-3.27, -0.03, 9.42], [-6.12, 1.4, 9.39], [-3.45, 3.02, 9.27], [-8.6, -0.09, 9.13], [-0.88, 1.47, 9.28], [-5.87, -1.54, 9.31], [-5.06, -0.01, 10.5], [-0.01, 0.02, 10.54], [-1.67, 0.04, 11.74], [-1.74, 2.93, 11.74], [-4.21, 1.43, 11.74], [-6.76, 0.04, 11.74], [-4.28, -1.47, 11.74], [-6.76, -2.97, 11.74], [-2.54, 1.47, 12.98], [-7.62, 1.47, 12.98], [-3.41, 2.9, 14.21], [-3.35, 0.0, 14.21], [-8.49, -2.9, 14.21], [-5.95, -1.5, 14.21], [-8.43, 0.0, 14.21], [-5.95, 1.5, 14.21], [-5.08, 2.93, 15.45], [-7.62, -1.47, 15.45], [-9.3, -1.43, 16.68], [-6.82, -2.93, 16.68], [-1.67, -0.04, 16.68], [-4.21, -1.43, 16.68], [-4.28, 1.47, 16.68], [-6.76, -0.04, 16.68], [-10.17, 0.0, 17.92], [-5.08, 0.0, 17.92], [-0.87, 1.43, 19.15], [-3.35, 2.93, 19.15], [-8.49, 0.04, 19.15], [-5.95, 1.43, 19.15], [-5.89, -1.47, 19.15], [-3.41, 0.04, 19.15], [-2.54, 1.47, 20.36], [-7.63, 1.45, 20.42], [-6.85, -2.94, 21.54], [-6.51, 0.08, 21.51], [-9.17, -1.56, 21.54], [-4.18, 1.69, 21.63], [-1.69, 0.14, 21.76], [-4.36, -1.5, 21.75], [-8.13, -2.46, 23.16], [-4.35, 3.02, 23.25], [-7.66, -0.53, 23.74], [-0.74, 0.17, 24.18], [-6.09, -2.4, 23.95], [-3.53, -0.47, 23.98], [-5.45, 1.41, 23.97], [-2.55, 2.12, 23.79], [-5.52, -0.53, 23.28], [-3.3, -0.71, 46.87], [-3.77, 2.91, 46.1], [-4.18, 0.74, 45.19], [-1.4, 0.35, 43.06], [-5.66, 1.79, 42.23], [-2.25, 1.81, 41.38], [-3.3, -0.74, 39.37], [-3.75, 2.9, 38.52], [-4.15, 0.71, 37.67], [-1.39, 0.36, 35.66], [-5.66, 1.79, 34.81], [-2.25, 1.81, 33.96], [-3.3, -0.74, 31.95], [-3.72, 2.94, 31.14], [-4.14, 0.75, 30.29], [-1.39, 0.38, 28.34], [-5.61, 1.89, 27.32], [-2.1, 1.91, 26.66], [-7.12, -2.91, 46.87], [-7.58, 0.7, 46.1], [-7.99, -1.46, 45.19], [-5.21, -1.85, 43.06], [-9.47, -0.41, 42.23], [-6.06, -0.39, 41.38], [-7.11, -2.94, 39.37], [-7.57, 0.69, 38.52], [-7.96, -1.49, 37.67], [-5.21, -1.84, 35.66], [-9.47, -0.41, 34.81], [-6.06, -0.39, 33.96], [-7.11, -2.94, 31.95], [-7.54, 0.74, 31.11], [-7.96, -1.46, 30.27], [-5.14, -1.77, 28.2], [-9.42, -0.31, 27.5], [-6.09, -0.33, 26.56]], "largest_force_eV_per_A": 0.041}, "notes_on_the_results": {"warnings": ["InF₃'s bare levels, and so the dipole, are those of its partly filled plane, and may be far from a real surface's. So may the line-up, where the crystals hardly bond.", "The joined cell has rearranged, moving an atom of In in InF₃ by 2.2 Å, and another search could end elsewhere.", "Alone, the slab of InF₃ has rearranged, moving an atom of In by 2.2 Å, much as in the joined cell. Its bare levels are that slab's, and the work is measured against it.", "The calculated cell of InF₃ differs in shape from its measured one by over 5%, so the fit and the strains may not be the real crystal's."]}, "run_times": ["structure search with the learned potential PET-MAD and D3 (100 atoms): 299 s on 16 vCPUs (AMD EPYC).", "r²SCAN+rVV10 potentials and edges of a bulk crystal in our DFT code, 2 runs (3 to 8 atoms): 10 to 14 s each on 16 vCPUs (AMD EPYC, Intel Xeon).", "HSE06 band edges of a bulk crystal in our DFT code, 2 runs (3 to 8 atoms): 8 to 12 s each on 16 vCPUs (AMD EPYC, Intel Xeon).", "r²SCAN+rVV10 relaxation of a slab in our DFT code, 3 runs (36 to 100 atoms): 37 to 478 s each on 16 vCPUs (AMD EPYC, Intel Xeon).", "r²SCAN+rVV10 single point of a slab in our DFT code, 3 runs (36 to 100 atoms): 40 to 205 s each on 16 vCPUs (Intel Xeon)."]}